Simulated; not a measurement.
{"formula": "UAl", "space_group": "Pmma", "property": "relaxed structure and formation energy", "method": {"name": "r²SCAN", "program": "dft", "known_error": "On compounds of Pa to Cm in our tests, with or without rVV10, it missed over 50 measured formation enthalpies by 0.07 to 0.08 eV per atom and 147 volumes by 2.2% on average. Its competing phases and elements may have used any of our builds. Put on one zero, their energies agreed within 0.13 meV per atom in nine of ten, but about one magnetic run in fifty ended in another state."}, "notes": ["A learned potential took the relaxation's first steps, and DFT finished it. No distortion of lower symmetry was looked for, except any that an order of spins or orbitals brings, so the crystal may be unstable against one.", "The values with spin–orbit coupling rest on a further run, with no atom moved and the spins started along c. All the others leave it out. With Pa to Cm we haven't tested the coupling's effect on the formation energy against measurement, and it can differ much between functionals and between programs.", "The hull is built from a list of measured and predicted phases of these elements, in the same method. Most of those were relaxed by a learned potential and then loosely by DFT, which in a few left the potential's cell as it was.", "In our tests the cohesive energies of Th to Cm missed by up to 1 eV per atom.", "The states at the Fermi level are averaged over about 0.1 eV.", "The formation energy is relative to α-U and fcc Al.", "A partly filled 5f shell has several states in r²SCAN, and a calculation can end in one that is up to 0.1 eV per atom above the lowest, with another gap and another ranking of the magnetic orders. In our tests, r²SCAN's volumes for metals with moments on uranium ran from 4% too small to 7% too large.", "The moments on uranium are the spins alone, without the orbital moment, which opposes the spin and is usually as large or larger. The real moments on uranium, and their order, may be quite different, and in many such metals they vanish.", "Uranium has no stable isotope, so this crystal is radioactive.", "DFT can miss strong correlation in the 5f bands of uranium, so the real states at the Fermi level may be quite different."], "caution": "Some of these results are doubtful; see the notes after them.", "structure": {"cell": {"a": 4.69, "b": 2.804, "c": 5.604}, "sites": [["U", "2e", 0.25, 0, 0.1077], ["Al", "2f", 0.25, 0.5, 0.6178]], "relaxed_in": "r²SCAN", "before_relaxation": {"source": "a calculated one from the Alexandria database", "space_group": "Pmma", "cell": {"a": 4.697, "b": 2.831, "c": 5.549}, "sites": [["U", "2e", 0.25, 0, 0.1094], ["Al", "2f", 0.25, 0.5, 0.6201]]}}, "values": {"formation_energy_eV_per_atom": -0.202, "energy_above_hull_meV_per_atom": 7, "cohesive_energy_eV_per_atom": 4.73, "band_gap_eV": 0.0, "states_at_fermi_level_per_eV_per_atom": 1.14, "unenhanced_sommerfeld_coefficient_mJ_per_K2_per_mol_of_atoms": 2.69, "density_g_per_cm3": 11.94, "volume_Å3_per_atom": 18.42, "magnetic_order": "antiferromagnetic", "kind_of_order_is_decided_in_this_method": true, "net_moment_μB_per_formula_unit": 0.0, "formation_energy_with_spin_orbit_eV_per_atom": -0.195, "band_gap_with_spin_orbit_eV": 0.0, "states_at_fermi_level_with_spin_orbit_per_eV_per_atom": 1.19, "dimensions_of_bonding": 3, "is_polar": false, "nearest_neighbours_Å": {"U–U": 2.64, "Al–Al": 2.69}, "neighbours": {"U": "4 U (2 at 2.64 and 2 at 2.80 Å) and 8 Al (2 at 3.08, 4 at 3.14 and 2 at 3.18 Å)", "Al": "4 Al (2 at 2.69 and 2 at 2.80 Å) and 8 U (2 at 3.08, 4 at 3.14 and 2 at 3.18 Å) [distorted anticuboctahedron]"}, "lowest_mixture_of_other_formulas": [{"formula": "UAl2", "space_group": "P6_3/mmc", "share_of_atoms": 0.75, "formation_energy_eV_per_atom": -0.279, "structure_is_from": "the Materials Project"}, {"formula": "U", "share_of_atoms": 0.25}], "energy_above_that_mixture_meV_per_atom": 7}, "notes_on_the_results": {"notes": ["Learned potentials relaxed some other structures of this formula and put them higher, and DFT didn't calculate them. The nearest is in space group Cmcm, and is estimated to lie about 65 meV per atom higher.", "The relaxed crystal is itself among the listed phases, one from Alexandria.", "Only some starts reach its moments, and DFT often gives such a metal moments that the real one lacks, so this one's may not be real."]}, "run_times": {"relaxation_and_ground_state": ["The learned potential PET-OMat, first guess at the structure, which DFT may not use (4 atoms): 8 s on 4 vCPUs (Intel Xeon).", "r²SCAN single point, 21 runs: from 6 s (4 atoms, 672 k-points, light settings) to 31 s (8 atoms, 300 k-points, spin-polarised, light settings) on 4 vCPUs, summing to 5.3 min.", "r²SCAN single point (8 atoms, 588 k-points, spin-polarised): 13 s on 16 vCPUs (Intel Xeon 6975P-C).", "r²SCAN relaxation, 4 runs: from 43 s (4 atoms, 500 k-points, 5 steps) to 5.5 min (4 atoms, 2,880 k-points, 6 steps) on 4 vCPUs (Intel Xeon), summing to 16 min.", "r²SCAN relaxation (4 atoms, 2,720 k-points, spin-polarised, 8 steps): 58 s on one H100 GPU.", "r²SCAN relaxation (4 atoms, 500 k-points, 5 steps): 18 s on 16 vCPUs (AMD EPYC).", "r²SCAN single point with band energies (4 atoms, 2,720 k-points, bands at 470 k-points, spin-polarised): 29 s on 16 vCPUs (AMD EPYC).", "r²SCAN single point with density of states (4 atoms, 2,048 k-points, spin-polarised): 62 s on 4 vCPUs (AMD EPYC).", "r²SCAN+SOC single point with density of states (4 atoms, 2,048 k-points): 6 s on one H100 GPU.", "Together these used 1.8 vCPU-hours and 64 s of an H100."]}}